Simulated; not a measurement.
{"formula": "C19H14F3N3", "space_group": "P-1", "property": "band gap", "method": {"name": "HSE06, without phonons or spin–orbit coupling, but for the values that name the coupling", "program": "dft", "known_error": ""}, "notes": ["HSE06's band edges were sought on its k-mesh, at points where the ground state's bands lie at or near their edges, and where its own levels pointed to a narrower gap. So a place that symmetry doesn't fix is usually taken from those bands, and is only rough.", "Coordinates of k are in the reciprocal axes of the conventional cell."], "values": {"band_gap_eV": 2.84, "gap_type": "indirect", "valence_top_at": "zone-boundary point k = (0, 0, 0.5)", "conduction_bottom_at": "zone-boundary point k = (0.5, 0, 0.5)", "least_direct_gap_eV": 2.89, "least_direct_gap_at": "near k = (0.53, −0.08, 0.33)", "band_gap_with_spin_orbit_eV": 2.84}, "structure": {"cell": {"a": 8.72, "b": 10.372, "c": 9.949, "alpha": 66.61, "beta": 63.42, "gamma": 71.37}, "sites": [["C", "2i", -0.0087, 0.2657, 0.0413], ["C", "2i", 0.029, 0.8008, 0.1546], ["C", "2i", 0.0343, 0.8809, 0.3512], ["C", "2i", 0.1012, 0.7197, 0.0481], ["C", "2i", 0.1098, 0.7975, 0.2535], ["C", "2i", 0.1261, 0.0277, 0.6452], ["C", "2i", 0.1325, 0.1079, 0.8415], ["C", "2i", 0.1244, 0.566, 0.6506], ["C", "2i", 0.1495, 0.1721, 0.0246], ["C", "2i", 0.2712, 0.6196, 0.0324], ["C", "2i", 0.2509, 0.4203, 0.4622], ["C", "2i", 0.2562, 0.1614, 0.1146], ["C", "2i", 0.255, 0.4507, 0.585], ["C", "2i", 0.3553, 0.9273, 0.7169], ["C", "2i", 0.3622, 0.8732, 0.6073], ["C", "2i", 0.3736, 0.3149, 0.3993], ["C", "2i", 0.3857, 0.3708, 0.6446], ["C", "2i", 0.4923, 0.7354, 0.4162], ["C", "2i", 0.4951, 0.7643, 0.5411], ["H", "2i", 0.0606, 0.6756, 0.8744], ["H", "2i", 0.0314, 0.6183, 0.5918], ["H", "2i", 0.0942, 0.8829, 0.4253], ["H", "2i", 0.0519, 0.5229, 0.7765], ["H", "2i", 0.1502, 0.4816, 0.4146], ["H", "2i", 0.1882, 0.6485, 0.6361], ["H", "2i", 0.2341, 0.7286, 0.2486], ["H", "2i", 0.2599, 0.5289, 0.1394], ["H", "2i", 0.3141, 0.5785, 0.9336], ["H", "2i", 0.3724, 0.672, 0.014], ["H", "2i", 0.3674, 0.294, 0.3035], ["H", "2i", 0.3931, 0.7984, 0.3674], ["H", "2i", 0.3916, 0.3925, 0.7402], ["H", "2i", 0.4418, 0.9099, 0.7751], ["N", "2i", 0.2049, 0.0252, 0.741], ["N", "2i", 0.2203, 0.9359, 0.5639], ["N", "2i", 0.2205, 0.0933, 0.9279], ["F", "2i", 0.1557, 0.1873, 0.2532], ["F", "2i", 0.3591, 0.0356, 0.1417], ["F", "2i", 0.3624, 0.2617, 0.0319]], "relaxed_in": "r²SCAN+rVV10", "starting_structure": "a measured one from the Crystallography Open Database"}, "ground_state": {"method": "r²SCAN+rVV10", "program": "dft", "energy_above_hull_meV_per_atom": 262, "band_gap_eV": 2.25, "magnetic_order": "none"}, "notes_on_the_results": {"notes": ["Spin–orbit coupling doesn't change the gap in r²SCAN on this structure, and so is taken not to change HSE06's.", "The remaining notes are on the crystal's structure and ground state.", "Its volume ends 9% smaller than in the measured structure from which it began. The calculation leaves out thermal and zero-point expansion."]}, "run_times": {"this_property": ["HSE06 single point with band energies (78 atoms, 12 k-points, bands at 7 k-points): 35 s on 32 vCPUs (Intel Xeon).", "r²SCAN single point, 2 runs (78 atoms): 10 s (12 k-points) and 49 s (72 k-points) on 16 vCPUs (Intel Xeon).", "r²SCAN single point with band energies, 3 runs (78 atoms, 12 k-points): from 26 s (bands at 44 k-points) to 54 s (bands at 70 k-points) on 16 vCPUs (Intel Xeon), summing to 1.8 min.", "r²SCAN+SOC single point with band energies (78 atoms, 12 k-points, with a search for the band edges over many further k-points): 50 s on 16 vCPUs (Intel Xeon).", "Together these used 76 vCPU-minutes.", "Of these, the runs added for a study of the band edges with spin–orbit coupling (methods run: r²SCAN, r²SCAN+SOC) used 57 vCPU-minutes.", "A calculation may also rest on runs that weren't added for it."]}}